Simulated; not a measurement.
{"formula": "Lu2SiO5", "space_group": "P2_1/c", "property": "surface energy and band edges", "of": {"face": "(1 0 0)", "termination": "O, with LuO at 0.38 Å beneath it as cut"}, "method": {"name": "r²SCAN on a slab, with HSE06 for the band edges that are marked so", "program": "dft", "known_error": "In our tests on ten faces, ionisation energies were on average 0.4 eV off in HSE06 and 0.8 in r²SCAN, and up to 1.1 and 1.7 too low (MgO), and seven faces' affinities 0.3 and 0.4 eV off on average, and up to 0.9 and 1.2; the surface energy is untested."}, "notes": ["The band edges are the crystal's own, and leave out the face's states in the gap.", "The cut breaks 9.1 Lu–O (2.27 Å) bonds per nm², for the two new faces together.", "The slab is bare and stoichiometric. A learned potential (PET-OMat) chose its cut and starting positions, from which r²SCAN relaxed it, with its middle held. A reconstruction may have been missed.", "The remaining notes are on the crystal's structure and ground state.", "A real form can lie above another if it is made at high pressure or temperature. DFT can also misrank two forms, as r²SCAN puts rutile above anatase, and hcp Co above bcc.", "The gap in r²SCAN is typically 20 to 30% too narrow, by our tests."], "caution": "Some of these results are doubtful; see the notes after them.", "structure": {"cell": {"a": 9.044, "b": 6.636, "c": 6.609, "beta": 101.55}, "sites": [["Lu", "4e", 0.0328, 0.1187, 0.2296], ["Lu", "4e", 0.3557, 0.141, 0.0082], ["Si", "4e", 0.2978, 0.5966, 0.0002], ["O", "4e", 0.1081, 0.1216, 0.925], ["O", "4e", 0.1152, 0.6455, 0.9769], ["O", "4e", 0.2884, 0.0599, 0.3023], ["O", "4e", 0.3565, 0.0632, 0.6842], ["O", "4e", 0.3993, 0.704, 0.5031]], "relaxed_in": "r²SCAN", "starting_structure": "a measured one from the Crystallography Open Database", "slab": {"atoms": 96, "thickness_A": 26.6, "surface_cell": {"a": 6.64, "b": 6.61, "gamma": 90.0}}}, "values": {"surface_energy_J_per_m2": 0.78, "ionisation_energy_eV": 6.45, "electron_affinity_eV": 1.22, "ionisation_energy_hse06_eV": 7.22, "electron_affinity_hse06_eV": 0.87, "gap_at_face_eV": 4.7, "filled_surface_states_above_valence_top_eV": 0.33, "empty_surface_states_below_conduction_bottom_eV": 0.2, "tensile_surface_stress_averaged_over_directions_N_per_m": 0.6, "outer_atoms_move_out_from_slab_middle_A": {"O": -0.15}}, "ground_state": {"method": "r²SCAN", "program": "dft", "energy_above_hull_meV_per_atom": 19, "magnetic_order": "none"}, "notes_on_the_results": {"notes": ["The lowest of the face's empty states lies only 1.42 eV under the vacuum level, and so may reach well outside the face.", "The remaining notes are on the crystal's structure and ground state.", "The crystal lies 19 meV per atom above another structure of this formula, a measured one (COD 2300211) in space group C2/c."]}, "run_times": {"this_property": ["The learned potential PET-OMat, first guess at the structure, which DFT may not use (32 atoms): 12 s on 4 vCPUs (AMD EPYC).", "The learned potential PET-OMat, screening and relaxations of candidate slabs, 3 runs (at most 128 atoms): from 4.2 min (1 face) to 16 min (15 faces) on 16 vCPUs (AMD EPYC), summing to 26 min.", "r²SCAN relaxation in a fixed cell, 6 runs (cell with vacuum): from 31 s (64 atoms, 9 k-points, 6 steps) to 66 s (96 atoms, 6 k-points, 7 steps) on 16 vCPUs (AMD EPYC), summing to 4.7 min.", "r²SCAN single point, 10 runs: from 10 s (32 atoms, 48 k-points) to 61 s (96 atoms, 12 k-points, cell with vacuum) on 16 vCPUs (AMD EPYC), summing to 5.6 min.", "r²SCAN single point, 2 runs: 32 s (32 atoms, 40 k-points) and 36 s (64 atoms, 4 k-points, cell with vacuum) on 4 vCPUs (AMD EPYC).", "r²SCAN single point with band energies, 3 runs (96 atoms, cell with vacuum): from 86 s (16 k-points, bands at 16 k-points) to 1.7 min (12 k-points, bands at 17 k-points) on 16 vCPUs (AMD EPYC), summing to 4.7 min.", "r²SCAN single point with band energies, 2 runs (32 atoms, bands at 1 k-point): 18 s (18 k-points) and 23 s (24 k-points) on 4 vCPUs (AMD EPYC).", "HSE06 single point with band energies (32 atoms, 18 k-points, bands at 2 k-points): 42 s on 16 vCPUs (AMD EPYC).", "HSE06 single point, 3 runs (64 atoms, 4 k-points, cell with vacuum): 63 to 77 s each on 16 vCPUs (AMD EPYC), summing to 3.5 min.", "Together these used 12 vCPU-hours.", "These runs were for 3 cuts of its faces together."]}}